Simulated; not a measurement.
{"formula": "Ba2Au5In3", "space_group": "P-4m2", "property": "Bader charges", "method": {"name": "r²SCAN, with Bader's analysis of the density", "program": "our DFT code", "known_error": "In our tests on over 100 crystals, our DFT code's and VASP's mean charges of an element differed by 0.01 e in the median, and by about 0.3 e at most, in perchlorates, where our DFT code's match a calculation with all the electrons."}, "notes": ["Sites are numbered by element in the order of the structure's list, and are given only where an element's atoms differ by 0.05 e or more.", "A Bader charge is not an oxidation state: in a salt it's usually smaller, and in an alloy it also counts how the atoms share the space.", "Our own script averages the atoms' charges, and gives any maximum of the density on a bond between two like atoms of a non-metal or metalloid to those atoms.", "Electrons between the atoms, as in an electride, count as an atom's unless the density has a maximum there.", "The values leave out spin–orbit coupling."], "structure": {"cell": {"a": 4.749, "c": 11.6}, "sites": [["Ba", "2g", 0, 0.5, 0.2209], ["Au", "1a", 0, 0, 0], ["Au", "1b", 0.5, 0.5, 0], ["Au", "1c", 0.5, 0.5, 0.5], ["Au", "2g", 0, 0.5, 0.8685], ["In", "1d", 0, 0, 0.5], ["In", "2g", 0, 0.5, 0.6369]], "relaxed_in": "r²SCAN", "starting_structure": "a calculated one from the Alexandria database"}, "values": {"mean_charges_e": {"Ba": 1.37, "Au": -0.61, "In": 0.09}, "charges_of_unlike_sites_e": {"Au1": -0.41, "Au2": -0.43, "Au3": -0.94, "Au4": -0.63, "In1": -0.03, "In2": 0.16}, "mean_basin_volumes_Å3": {"Ba": 27.1, "Au": 26.2, "In": 25.5}}, "ground_state": {"method": "r²SCAN", "program": "our DFT code", "energy_above_hull_meV_per_atom": 87, "magnetic_order": "none"}, "notes_on_the_results": {"notes": ["The remaining notes are on the crystal's structure and ground state.", "Another structure of this formula, one from Alexandria in space group Ibam, lies 63 meV per atom below the crystal."]}, "run_times": {"this_property": ["Our DFT code, r²SCAN single point with Bader charges (10 atoms, 384 k-points): 81 s on 4 vCPUs (Intel Xeon)."]}}